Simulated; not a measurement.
{"fragment": "HCOO", "formula": "CHO2", "covered_by": "(Cp)*, 3 in the cell, or 1.7 a nm²", "abbreviations": {"Cp": "cyclopentadienyl, C5H5"}, "face": "Rh(211)", "about": "Part of a network of reactions for the thermal atomic layer deposition of Rh on itself. The slab was cut from the crystal at rev-vdW-DF2's lattice (a = 3.811 Å), and is 8.4 Å thick, with its lowest 50% of atoms held. It has (111) terraces three atoms wide, between (100) steps. In rev-vdW-DF2's tests of this slab with Cl, CO and an adatom, a finer k-mesh than the energies' moved an energy of adsorption by up to 0.02 eV (1.3%), a wider cell (where the site was the same) by 0.006 eV (0.4%), and more held layers by 0.03 eV (1.7%), where the percentages are of those energies' mean size. The clean slab has no moment in rev-vdW-DF2, but r²SCAN+rVV10 has a magnetic state that is 2 meV an atom lower, which isn't used.", "method": "Plane-wave PAW DFT in our DFT code. rev-vdW-DF2 made the structures and vibrations, from starts that learned potentials proposed, and r²SCAN+rVV10, optB88-vdW and RPBE are single points on those structures. optB88-vdW is close kin to rev-vdW-DF2, so their agreement shows little. RPBE has no dispersion, so it binds large fragments too weakly, to the slab and to each other. A star marks what is adsorbed. Energies are electronic, with no zero-point energy unless they say so. PET-MAD ran with D3 dispersion. The slab is Rh120, with its lowest 60 atoms held, in a cell of 1.78 nm² by 25 Å, with a dipole correction. Its k-mesh is 2×2 shifted for structures and 2×2 shifted for energies, which are extrapolated from a Gaussian smearing of 0.2 eV. Each energy had a search for lower electronic states. rev-vdW-DF2's also tested for a magnet, and the other methods have spin only where it found one. In a bond or a structure the slab's atoms are marked (s) and the layer's (l), and z is from the slab's highest atom under the layer alone. Atoms count as bonded within 1.22 times the sum of their covalent radii plus 0.1 Å, and hollows of different stacking aren't told apart. Wavenumbers are with the slab held still, so by the reduced mass the stretch of a bond to one of its atoms is too low, by up to about half where that atom is much the lighter. The layer is held still too, so the stretch of a heavy atom's bond to one of its light atoms can be several times too low. The layer's copies are spectators, and whatever the equation names is added to them. Every structure has that same count, which stay whole on the slab but are arranged anew, and its energy is taken against the layer alone, as its own search arranged it, which needn't be the lowest way. What is added can squeeze the spectators into the rest of a small cell, which can cost more than on a wide face at this coverage. Only a metal atom that is added, bare or in a complex, may bond to spectators, and not if one of its ligands is their like. Any other bond to one counts as another species, and so as another step. Whether such a layer would form, or last at a process's temperature, isn't tested here.", "the_layer_alone_in_rev-vdW-DF2": {"copies_by_their_bonds": {"C to 1 Rh (×5)": 3}}, "known_errors": ["Against 9 binding energies of H, O and small molecules on Ru, Rh and Ir, derived from measurements, the mean absolute error was 0.33 eV (29% of the mean size) in rev-vdW-DF2, 0.49 (43%) in r²SCAN+rVV10, 0.33 (29%) in optB88-vdW and 0.29 (25%) in RPBE. In rev-vdW-DF2, all of them were too strong. RPBE's error is mostly that of NH₃ and two alkanes, which it binds too weakly or not at all. In rev-vdW-DF2, 7 differences between them of over 0.2 eV (0.61 on average) were 25% off, and 100% had the right sign. So rev-vdW-DF2 missed our pass mark (0.2 eV and 25%, with differences under 50% off and 85% right in sign). Trends between faces are barely tested. No measured case had a halogen, a precursor or a large ligand, or was on Mo or a compound.", "That check is of clean faces. Among spectators only two values were checked, water's binding among O on Ru and CO's barrier to burning among O on Rh (with 0.44 of a layer, against the measured 0.5), and the mean absolute error was 0.18 eV (20% of the mean size) in rev-vdW-DF2, 0.33 (37%) in r²SCAN+rVV10, 0.18 (21%) in optB88-vdW and 0.27 (30%) in RPBE. These are too few for a pass.", "A lower arrangement may exist. A fragment that is no step's reactant has seldom had such a start.", "Of 161 random states and tops on covered faces, a search twice as long from another seed found one lower by over 0.1 eV for 29 (18%), by 1.12 eV at most, and only a higher one for 25. It found one for 1 of the 2 that had none.", "In 14 random cases with no spin in the narrower cells, VASP's r²SCAN+rVV10 gave the saddles' heights over their two ends within 0.008 eV of this program's on average (1.0% of their mean size), and 0.04 eV at worst."], "search": "The learned potential PET-MAD relaxed 66 starts, and then 32 changes to the lowest. Another learned potential relaxed the lowest again. DFT relaxed 4 of the proposed structures.", "reaction": "2 H2O(g) + CH4(g) → HCOO* + 3.5 H2(g)", "its_energy_eV": {"covered": {"rev-vdW-DF2": 0.64, "r²SCAN+rVV10": 0.71, "optB88-vdW": 0.49, "RPBE": 1.42, "range": "0.93 eV, 114% of their mean size (0.22 eV without RPBE)", "signs": "agree"}, "clean": {"rev-vdW-DF2": 0.7, "r²SCAN+rVV10": 0.77, "optB88-vdW": 0.56, "RPBE": 1.43}}, "rise_from_the_clean_face_eV": {"rev-vdW-DF2": -0.06, "r²SCAN+rVV10": -0.06, "optB88-vdW": -0.08, "RPBE": -0.01, "range": "0.07 eV, of values near zero (0.02 eV without RPBE)", "signs": "too near zero to tell"}, "in_rev-vdW-DF2": {"bonded": "O to 1 Rh (×2)", "bonded_on_the_clean_face": "O to 1 Rh (×2)", "bonds_to_the_slab_Å": {"O1–Rh(s)": [2.09], "O4–Rh(s)": [2.09]}, "own_bonds_Å": {"O1–C2": 1.26, "C2–H3": 1.11, "C2–O4": 1.27}, "bader_charge_e": -0.58, "bader_charges_e": {"O1": -1.11, "C2": 1.58, "H3": 0.06, "O4": -1.11}, "work_function_eV": {"the_layer_alone": 4.18, "with_it": 4.16}, "wavenumbers_cm-1": "48 104 120 291 307 335 737 958 1295 1327 1496 2921", "to_the_nearest_spectators_Å": ["O4–H(l) 2.77", "O4–H(l) 3.56", "O1–H(l) 4.29"], "structure_Å": "O1 0.00 0.00 2.04; C2 -0.20 1.12 2.60; H3 -0.10 1.14 3.70; O4 -0.48 2.22 2.05; Rh(s) -0.15 -0.27 -0.02; Rh(s) -0.70 2.39 -0.03; H(l) -2.69 3.90 2.05; H(l) 2.42 4.26 1.78; H(l) 3.57 -2.34 1.62"}, "notes": ["Some of the clean face's values are from a cell of another width."], "run_times": ["a search for a fragment's layers with the learned potential PET-MAD (220 atoms): 8,551 s on 16 vCPUs (AMD EPYC).", "anneals by molecular dynamics, and relaxations with a learned potential, and not DFT (150 atoms): 144 s on one shared H100.", "relaxations with a learned potential, and not DFT, 2 runs (150 to 154 atoms): 2 s each on one shared H100.", "rev-vdW-DF2 relaxation of a slab in our DFT code, 8 runs (150 to 154 atoms): 331 to 1,028 s each on 16 vCPUs (AMD EPYC, Intel Xeon).", "rev-vdW-DF2 single point on a slab in our DFT code, with a search for lower electronic states, 4 runs (150 to 154 atoms): 117 to 610 s each on 16 vCPUs (AMD EPYC, Intel Xeon).", "a search for a fragment's poses with the learned potential PET-MAD (124 atoms): 617 s on 16 vCPUs (Intel Xeon).", "a search for a fragment's poses among spectators with the learned potential PET-MAD (154 atoms): 729 s on 16 vCPUs (Intel Xeon).", "r²SCAN+rVV10 single point on a slab in our DFT code, with a search for lower electronic states, 2 runs (150 to 154 atoms): 300 to 335 s each on 16 vCPUs (AMD EPYC).", "optB88-vdW single point on a slab in our DFT code, with a search for lower electronic states, 2 runs (150 to 154 atoms): 102 to 198 s each on 16 vCPUs (AMD EPYC, Intel Xeon).", "RPBE single point on a slab in our DFT code, with a search for lower electronic states, 2 runs (150 to 154 atoms): 78 to 180 s each on 16 vCPUs (AMD EPYC, Intel Xeon).", "rev-vdW-DF2 force constants of an adsorbate by finite differences in our DFT code (154 atoms): 1,416 s on 16 vCPUs (AMD EPYC)."]}